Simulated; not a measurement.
{"formula": "RbLiCdS2", "space_group": "C2/m", "property": "effective masses", "method": {"name": "r²SCAN+rVV10 without spin–orbit coupling or phonons, as the bare bands' conductivity masses, averaged over each edge's carriers at 300 K", "program": "The DFT code and BoltzTraP2 26.3.1", "known_error": "In our tests against HSE06 with spin–orbit coupling, r²SCAN's mean masses were 8% off for the electrons of 12 semiconductors and 13% off for the holes of nine, which were mostly too light."}, "notes": ["A carrier's mass is the harmonic mean over directions.", "The distance to the next band is the least at one k-point, among the states within 0.1 eV of the edge.", "The remaining notes are on the crystal's structure and ground state.", "The gap in r²SCAN+rVV10 is typically 20 to 30% too narrow, by our tests."], "values": {"electron_mass_mₑ": 0.3, "electron_masses_by_direction_mₑ": {"along b": 0.23, "along [101]": 0.34, "at 20° from [10−1]": 0.39}, "electron_density_of_states_mass_mₑ": 0.3, "effective_density_of_conduction_states_at_300_K_per_cm3": 4.2e+18, "conduction_bottom_at": "Γ", "distance_to_the_next_conduction_band_eV": 1.42, "hole_mass_mₑ": 1.3, "hole_masses_by_direction_mₑ": {"at 3° from a": 0.6, "along b": 2.2, "at 3° from the normal to the ab plane": 7.0}, "hole_density_of_states_mass_mₑ": 2.6, "effective_density_of_valence_states_at_300_K_per_cm3": 1e+20, "valence_top_at": "Γ", "distance_to_the_next_valence_band_eV": 0.0}, "structure": {"cell": {"a": 13.159, "b": 4.214, "c": 9.307, "beta": 98.71}, "sites": [["Rb", "4i", 0.1584, 0, 0.1616], ["Li", "4i", 0.1812, 0, 0.5573], ["Cd", "4i", 0.4464, 0, 0.3206], ["S", "4i", 0.1265, 0, 0.8058], ["S", "4i", 0.3668, 0, 0.567]], "relaxed_in": "r²SCAN+rVV10", "starting_structure": "a calculated one from the Alexandria database"}, "ground_state": {"method": "r²SCAN+rVV10", "program": "dft", "energy_above_hull_meV_per_atom": 27, "magnetic_order": "none"}, "notes_on_the_results": {"notes": ["The remaining notes are on the crystal's structure and ground state.", "The crystal lies 27 meV per atom above another structure of this formula, one from OQMD in space group I-4m2."]}, "run_times": {"this_property": ["r²SCAN+rVV10 single point with band energies, 6 runs (10 atoms, 48 k-points): from 5 s to 19 s (both of those: bands at 320 k-points) on 16 vCPUs, summing to 59 s.", "BoltzTraP2, band interpolation and Boltzmann transport (10 atoms, 5 bands, 664 irreducible k-points): 24 s on 4 vCPUs (Intel Xeon).", "Together these used 17 vCPU-minutes."]}}